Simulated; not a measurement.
{"material": "amorphous SnO₂", "defect": "interstitial Cl", "method": "These results are calculated by density functional theory, in the hybrid HSE06 unless a key names another functional. The film is modelled by 6 periodic cells, with no surface, which were chosen from 8 for a low energy and a wide gap. First the learned potential PET-MAD-S 1.6 quenched them from the melt at about 60 K/ps, with springs to keep hot anions from pairing. r²SCAN then aged each by keeping whichever of over 100 local disturbances lowered it, and r²SCAN+rVV10 relaxed it to zero stress. Plain r²SCAN then relaxed its atoms once more. Each site is a random hollow of a cell. The film only relaxes about the defect, and isn't melted or annealed with it, so an impurity that was there during growth may be bonded otherwise. The search can move the defect by a bond or more, and to another place at each charge. Our plane-wave PAW DFT code relaxed each charge at fixed volume and spin, first in r²SCAN (500 eV) from distorted starts and from the neighbouring charges' structures, and then in HSE06 (450 eV) from the best of those, at the k-point (¼, ¼, ¼), with Γ too for the band edges. Spin–orbit coupling and zero-point motion are left out. Charged cells have Kumagai and Oba's correction, and vertical levels that of Gake et al., both in our own code, with the film's dielectric constants from perturbation theory in r²SCAN, at Γ in one to three of its cells.", "known_error": "In our tests, mostly on vacancies, H and main-group guests in oxides and nitrides, a site's thermodynamic level in HSE06 moved by 0.05 eV in VASP at the same structures (root mean square), by 0.2 in a cell four times as large, and by 0.2 with 60% more starts, which moved a mean of six sites by 0.1. Most hardly moved, and a few by 1 eV or more. Those starts moved HSE06's vertical levels by 0.4 eV, and formation energies in both HSE06 and r²SCAN by 0.2, apart from two sites in Si₃N₄. Where we compared them, HSE06's gaps of such cells lay from about 1.5 eV under measured ones (SiO₂ and AlN) to about 1 over (Nb₂O₅), so whether a level near an edge is in a real film's gap isn't settled.", "check_against_measurements": "In HSE06, eleven vertical levels in amorphous oxides were 0.9 eV from measured absorption, photoemission and detrapping energies (root mean square), which misses our bar of 0.6, though an absorption also has the attraction that these leave out. The error in a change was 1.2 eV, against 2.1 for predicting none. HSE06's thermodynamic levels in two silicate glasses failed against redox potentials in melts: under 80% of pairs were in order, and changes were worse than predicting none. A melt compensates each charge and these cells don't, and the errors follow the defect's charge, by about 1 eV for each unit.", "definitions": "A level is the Fermi level at which two relaxed charges are equal in energy, whatever barrier lies between them. A vertical level keeps the atoms of its first charge, and has no attraction between electron and hole. Each method's edges are its own highest filled and lowest empty levels of the same cell with nothing added. They can be tail states, and they and the film's own traps can lie on the miscoordinated atoms that a fast quench leaves. U is the level at which a charge gains an electron less that at which it loses one. It is given only at sites where every carrier is on or beside the defect, so its mean needn't be the difference of the mean levels. A carrier counts as spread if under about half of it lies in a sphere of 15 atoms' volume. So small a cell can't hold a shallow, hydrogen-like state. A state with no unpaired electron is spin-restricted. Each method has its own state of each charge, which is the lowest that it found, except that one with a spread carrier has to be 0.7 eV lower to count, and one with a carrier trapped elsewhere 0.5 eV. Charges that weren't tried can be lower, as the film itself can trap further carriers. A bond is any contact within 0.45 Å of the covalent radii's sum that no third atom bridges at over 80°. Formation energies have the Fermi level at the method's own valence edge, and exchange atoms with Cl₂ molecules. They leave out what the glass itself gained, where undoing the defect shows a gain. An atom's spin or share is that in its Voronoi cell.", "charges_tried": ["+1", "0", "−1"], "site": "2 of 6", "place_angstrom": [2.54, 8.24, 7.74], "the_host_cells_atoms_by_number_of_bonds_in_r2scan": {"O": {"2": 4, "3": 56, "4": 10}, "Sn": {"5": 3, "6": 23, "7": 9}}, "structure_before_relaxing_made_from_the_r2scan_host": {"lattice_angstrom": [[10.684, 0.079, 0.091], [0.08, 10.885, -0.534], [0.09, -0.547, 10.943]], "positions_angstrom": {"O1": [8.54, 5.95, 9.54], "O2": [9.64, 9.65, 10.54], "O3": [2.0, 9.59, 6.61], "O4": [3.53, 5.63, 8.74], "O5": [5.87, 1.41, 10.62], "O6": [6.85, 0.11, 1.26], "O7": [3.87, 0.98, 1.04], "O8": [8.91, 6.04, 1.43], "O9": [4.25, 3.49, 10.02], "O10": [4.95, 7.93, 4.09], "O11": [1.84, 1.67, 6.07], "O12": [7.99, 8.51, 0.15], "O13": [8.83, 10.23, 6.67], "O14": [2.06, 0.23, 3.37], "O15": [10.3, 2.63, 3.07], "O16": [9.16, 7.64, 7.23], "O17": [1.13, 5.46, -0.35], "O18": [10.37, 3.08, 8.44], "O19": [6.33, 6.54, 7.89], "O20": [7.32, 1.77, 6.34], "O21": [7.61, 7.57, 5.33], "O22": [5.47, 6.43, 10.62], "O23": [8.42, 0.75, 9.79], "O24": [5.09, 8.65, 7.17], "O25": [8.56, 5.65, 3.9], "O26": [0.25, 7.4, 5.25], "O27": [2.28, 2.73, 3.47], "O28": [2.45, 8.67, 4.12], "O29": [8.01, 2.98, 4.08], "O30": [2.71, 10.86, 9.08], "O31": [10.23, 0.19, 2.75], "O32": [5.16, 9.18, 9.87], "O33": [7.83, -0.03, 3.62], "O34": [2.99, 7.88, 9.74], "O35": [8.17, 4.74, 6.55], "O36": [3.17, 7.04, 6.53], "O37": [9.96, 8.47, 2.33], "O38": [4.56, 3.54, 1.83], "O39": [2.04, 3.08, 0.85], "O40": [3.33, 5.92, 1.43], "O41": [6.21, 5.95, 1.94], "O42": [7.56, 8.81, 8.74], "O43": [4.84, 2.38, 5.44], "O44": [2.49, 4.12, 6.51], "O45": [5.7, 3.92, 7.39], "O46": [1.6, 10.46, 0.39], "O47": [0.34, 8.66, 8.39], "O48": [0.48, 5.07, 2.32], "O49": [5.03, 0.73, 3.43], "O50": [10.56, 10.27, 4.71], "O51": [9.55, 3.29, 11.33], "O52": [2.69, 5.81, 3.93], "O53": [1.7, 7.96, 1.78], "O54": [6.39, -0.06, 8.2], "O55": [0.21, 0.35, 8.24], "O56": [5.79, 5.1, 4.61], "O57": [9.85, 1.99, 6.09], "O58": [2.15, 2.53, 8.98], "O59": [0.2, 1.68, 0.08], "O60": [10.86, 7.25, 10.48], "O61": [7.4, 2.97, 1.64], "O62": [6.3, 10.06, 5.16], "O63": [7.15, 8.34, 2.58], "O64": [0.75, 5.83, 7.62], "O65": [4.14, 1.62, 8.04], "O66": [10.81, 4.8, 5.43], "O67": [3.81, -0.05, 5.98], "O68": [7.86, 2.95, 8.66], "O69": [4.33, 9.07, 1.82], "O70": [6.73, 4.84, -0.43], "Sn71": [3.39, 7.47, 2.79], "Sn72": [6.72, -0.47, 10.16], "Sn73": [9.26, 6.26, 5.73], "Sn74": [3.28, 1.38, 4.55], "Sn75": [2.43, 4.4, 2.45], "Sn76": [11.27, 3.11, 10.31], "Sn77": [6.7, 6.65, 3.78], "Sn78": [5.98, 9.79, 3.19], "Sn79": [-0.05, 9.17, 6.4], "Sn80": [3.5, 9.87, 0.16], "Sn81": [9.11, 4.2, 2.53], "Sn82": [7.84, 2.51, 10.61], "Sn83": [1.68, 6.39, 9.24], "Sn84": [3.55, 2.18, -0.57], "Sn85": [7.34, 6.72, 0.41], "Sn86": [6.68, 3.61, 5.5], "Sn87": [8.7, 9.86, 1.45], "Sn88": [0.61, 3.25, 6.6], "Sn89": [1.08, 1.45, 1.98], "Sn90": [4.81, 7.34, 8.83], "Sn91": [10.78, 6.82, 1.3], "Sn92": [2.24, 0.61, 7.71], "Sn93": [4.94, 5.12, 0.56], "Sn94": [7.27, 4.88, 8.37], "Sn95": [0.85, 9.46, 3.05], "Sn96": [3.68, 8.76, 5.74], "Sn97": [0.62, 10.27, 9.58], "Sn98": [3.81, 3.76, 8.0], "Sn99": [8.89, 1.33, 7.81], "Sn100": [5.7, 1.81, 1.82], "Sn101": [1.74, 5.98, 5.78], "Sn102": [5.56, 0.88, 6.69], "Sn103": [9.27, 7.87, 9.33], "Sn104": [7.16, 8.94, 6.75], "Sn105": [9.19, 1.29, 4.32], "Cl106": [2.54, 8.24, 7.74]}}, "gap_in_hse06_ev": 2.18, "gap_in_r2scan_ev": 1.09, "levels": [{"charges": "+1/0", "above_valence_edge_in_hse06_ev": 2.3, "below_conduction_edge_in_hse06_ev": -0.12, "above_valence_edge_in_r2scan_ev": 1.31, "notes_on_hse06": ["Here it lies above the conduction edge, so charge 0 is at best metastable."]}, {"charges": "0/−1", "above_valence_edge_in_hse06_ev": 1.58, "below_conduction_edge_in_hse06_ev": 0.59, "above_valence_edge_in_r2scan_ev": 0.88}, {"charges": "+1/−1", "above_valence_edge_in_hse06_ev": 1.94, "below_conduction_edge_in_hse06_ev": 0.23, "above_valence_edge_in_r2scan_ev": 1.09}], "vertical_levels": [{"from_charge": "0", "to_charge": "−1", "above_valence_edge_in_hse06_ev": 3.07, "below_conduction_edge_in_hse06_ev": -0.89, "notes_on_hse06": ["Here it lies within the conduction band."]}, {"from_charge": "−1", "to_charge": "0", "above_valence_edge_in_hse06_ev": 0.33, "below_conduction_edge_in_hse06_ev": 1.84}], "u_by_charge_in_hse06_ev": {"0": -0.72}, "states_in_hse06": [{"charge": "+1", "unpaired_electrons": 0, "carriers": "on or beside the defect", "lowest_of_the_charges_tried_at_fermi_levels": "below 1.94 eV", "formation_energy_in_hse06_ev": 1.1, "formation_energy_in_r2scan_ev": 1.75, "correction_included_in_hse06_ev": 0.24, "bonds_of_the_added_Cl": "O at 1.68, Sn at 2.73, Sn at 2.81 Å", "new_bonds_between_anions": ["O3–Cl106 at 1.68 Å"], "other_minima": [{"uncorrected_energy_over_this_in_hse06_ev": 0.28, "unpaired_electrons": 0}], "unpaired_electrons_tried_in_either_method": [0, 2], "starts": {"HSE06": 2, "r²SCAN": 22}, "largest_force_ev_per_angstrom": 0.016, "relaxed_positions_of_atoms_that_moved_over_0.15_angstrom": {"O2": [9.65, 9.71, 10.7], "O3": [2.21, 9.54, 6.96], "O7": [4.09, 0.88, 1.28], "O8": [8.97, 6.21, 1.39], "O15": [10.07, 2.76, 3.04], "O18": [10.19, 3.07, 8.3], "O19": [6.42, 6.58, 8.02], "O25": [8.49, 5.43, 3.83], "O29": [7.26, 2.56, 3.86], "O30": [2.83, 11.36, 9.27], "O31": [10.24, 0.29, 2.94], "O33": [7.84, -0.17, 3.71], "O34": [3.11, 7.68, 10.22], "O35": [8.03, 4.69, 6.43], "O36": [3.24, 7.03, 6.33], "O38": [4.72, 3.36, 1.67], "O40": [3.41, 5.83, 1.56], "O41": [6.36, 5.83, 1.87], "O45": [5.61, 4.05, 7.32], "O46": [1.61, 10.63, 0.32], "O47": [-0.05, 8.95, 8.35], "O49": [5.08, 0.65, 3.57], "O50": [10.86, 10.2, 4.94], "O51": [9.51, 3.51, 11.06], "O52": [2.54, 5.82, 3.93], "O55": [0.37, 0.52, 8.36], "O56": [5.68, 5.09, 4.48], "O57": [9.76, 1.98, 5.95], "O58": [1.98, 2.86, 8.64], "O59": [0.1, 1.86, 0.17], "O61": [7.6, 3.08, 1.53], "O62": [6.15, 9.93, 5.2], "O64": [0.81, 6.07, 7.68], "O65": [4.16, 1.77, 7.94], "O68": [7.71, 2.91, 8.56], "Sn73": [9.19, 6.16, 5.64], "Sn75": [2.29, 4.42, 2.52], "Sn76": [11.23, 3.15, 10.14], "Sn79": [-0.27, 9.0, 6.37], "Sn80": [3.53, 9.93, 0.33], "Sn81": [9.16, 4.35, 2.22], "Sn84": [3.78, 2.28, -0.08], "Sn86": [6.43, 3.6, 5.46], "Sn90": [4.91, 7.36, 8.97], "Sn91": [10.82, 6.97, 1.28], "Sn92": [2.34, 0.82, 7.87], "Sn96": [3.88, 8.73, 5.69], "Sn97": [0.44, 10.46, 9.63], "Sn100": [6.05, 1.86, 2.17], "Sn105": [8.95, 1.44, 4.21], "Cl106": [2.55, 8.78, 8.42]}}, {"charge": "0", "unpaired_electrons": 1, "carriers": "on or beside the defect", "formation_energy_in_hse06_ev": 3.4, "formation_energy_in_r2scan_ev": 3.06, "bonds_of_the_added_Cl": "Sn at 2.53, Sn at 2.58 Å", "atoms_with_most_spin": [{"atom": "O34", "spin": 0.63, "from_the_added_atom_angstrom": 2.3, "bonds": "Sn at 2.07, Sn at 2.16 Å"}, {"atom": "Cl106", "spin": 0.3}], "other_minima": [{"uncorrected_energy_over_this_in_hse06_ev": 0.64, "unpaired_electrons": 1, "carriers": "some spread over the cell"}], "unpaired_electrons_tried_in_either_method": [1], "starts": {"HSE06": 2, "r²SCAN": 18}, "largest_force_ev_per_angstrom": 0.027, "relaxed_positions_of_atoms_that_moved_over_0.15_angstrom": {"O3": [1.98, 9.77, 6.55], "O7": [3.97, 0.86, 1.16], "O18": [10.16, 3.13, 8.46], "O30": [2.71, 11.3, 9.17], "O34": [3.07, 7.39, 10.61], "O36": [3.21, 7.04, 6.35], "O38": [4.61, 3.36, 1.54], "O47": [0.07, 8.86, 8.36], "O55": [0.23, 0.51, 8.32], "O58": [1.94, 2.85, 8.6], "O65": [4.11, 1.71, 7.88], "O68": [7.7, 2.86, 8.65], "Sn75": [2.27, 4.44, 2.47], "Sn83": [1.73, 6.23, 9.35], "Sn84": [3.67, 2.28, -0.23], "Sn88": [0.66, 3.3, 6.75], "Sn92": [2.24, 0.78, 7.77], "Sn97": [0.48, 10.37, 9.61], "Sn100": [5.82, 1.7, 1.87], "Cl106": [2.65, 8.49, 8.66]}}, {"charge": "−1", "unpaired_electrons": 0, "lowest_of_the_charges_tried_at_fermi_levels": "above 1.94 eV", "formation_energy_in_hse06_ev": 4.99, "formation_energy_in_r2scan_ev": 3.93, "correction_included_in_hse06_ev": -0.07, "bonds_of_the_added_Cl": "Sn at 2.55, Sn at 2.58, Sn at 2.86 Å", "other_minima": [{"uncorrected_energy_over_this_in_hse06_ev": 0.13, "unpaired_electrons": 0}], "unpaired_electrons_tried_in_either_method": [0], "starts": {"HSE06": 2, "r²SCAN": 11}, "largest_force_ev_per_angstrom": 0.01, "relaxed_positions_of_atoms_that_moved_over_0.15_angstrom": {"O3": [1.91, 9.87, 6.4], "O7": [3.98, 0.79, 1.13], "O18": [10.17, 3.17, 8.46], "O30": [2.68, 11.34, 9.17], "O34": [3.17, 7.27, 10.71], "O36": [3.29, 7.02, 6.28], "O38": [4.64, 3.31, 1.53], "O40": [3.42, 5.79, 1.62], "O47": [0.08, 8.87, 8.35], "O52": [2.51, 5.85, 3.96], "O53": [1.61, 7.89, 1.94], "O55": [0.22, 0.53, 8.32], "O58": [1.94, 2.86, 8.6], "O64": [0.9, 5.92, 7.78], "O65": [4.11, 1.71, 7.86], "O66": [10.78, 4.86, 5.61], "O67": [3.92, -0.08, 5.86], "O68": [7.72, 2.87, 8.65], "Sn75": [2.23, 4.45, 2.53], "Sn80": [3.5, 9.72, 0.24], "Sn83": [1.84, 6.38, 9.45], "Sn84": [3.67, 2.26, -0.19], "Sn88": [0.67, 3.29, 6.75], "Sn92": [2.23, 0.79, 7.77], "Sn97": [0.48, 10.38, 9.61], "Sn100": [5.83, 1.65, 1.86], "Cl106": [2.74, 8.61, 8.52]}}]}